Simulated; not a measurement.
{"material": "amorphous SiO₂/largely crystalline HfO₂ with an oxide layer of 75% Tb and 25% Ca", "family": "dipole layers between amorphous silica and largely crystalline hafnia", "design": {"dopant": "Tb", "codopant": "Ca", "share": 25}, "added_cations_1e14_per_cm2": {"Ca": 1.81, "Tb": 5.44}, "method": "Learned potentials made this structure. NEP89 quenched the two films, and PET-MAD relaxed them, and then, with every mass set to 25 u, melted the middle of the stack at 5000 K, held it at 3200 K for 4.5 ps, cooled it to 1400 K in 9 ps and then to 100 K, and relaxed it. r²SCAN in our DFT code at 500 eV (PAW, Γ point, dipole correction) then relaxed it for up to 12 steps, towards 0.12 eV/Å. Atoms tagged 0 stayed where the potentials put them, and those tagged 2 moved as one body. The undoped stacks' and crystalline oxides' values were calculated beforehand in our DFT code, with the same PAW files. A threshold shift is the vacuum step of a blank, which is the same stack with a layer of HfO₂, less this stack's. The learned potential is poor for open 4f shells, so it melted Y in place of Tb, and only the DFT relaxation tells the two apart. There Tb is trivalent, with its 4f electrons held in the core, so their levels are left out of the gap.", "check_against_measurements": "This method missed its check: for six elements, differences between mean shifts were 0.32 V off, where 0.25 was allowed and predicting no change gives 0.44. That supports a large change's direction, and not its size. The other quantities are unchecked. No measured shift was compared for Ca. No measured shift was compared for Tb.", "limits": "There is no silicon channel, gate metal or fixed charge, and the layer was put at the interface by hand. The potentials have no explicit long-range electrostatics. PET-MAD's energies favour large dipoles more than r²SCAN's do, so it probably exaggerates differences between layers. The slab's free faces can set its gap. The melt's height is fixed by an assumed volume for each oxide, which the added thickness mostly repeats.", "note": "This is one small glass. Its step scatters from glass to glass by 0.6 to 1.2 V, depending on the layer, so only the mean of many is a prediction. A state's shares are as our DFT code divides it among the atoms, and another division would give other shares.", "caution": "Some of these results are doubtful; see the notes after them.", "zero_of_the_shifts": "The blank only adds HfO₂ to HfO₂, which should shift nothing, yet its vacuum step lies 0.26 ± 0.05 V from that of the stack with no layer, for an unknown cause. So the zero of these shifts is unsure by about that much, and those from the blank were mostly more negative than the measured ones.", "threshold_shift_of_all_cells_V": {"mean": -0.544, "standard_error": 0.074, "cells": 127, "mean_from_the_stack_with_no_layer": -0.282}, "r2SCAN": {"vacuum_step_hafnia_less_silica_eV": -2.053, "slab_gap_eV": 3.093, "highest_filled_state_shares": {"O": 0.94, "Si": 0.04, "Hf": 0.0, "Ca": 0.02, "Tb": 0.0}, "lowest_empty_state_shares": {"O": 0.4, "Si": 0.0, "Hf": 0.6, "Ca": 0.0, "Tb": 0.0}, "threshold_shift_V": 0.591, "largest_force_left_eV_per_angstrom": 0.371, "dopants": {"Ca": {"effective_coordination_number": 4.62, "oxygen_bond_angstrom": 2.337, "share_of_its_oxygens_on_Si": 0.73, "share_of_its_oxygens_on_Hf": 0.18}, "Tb": {"effective_coordination_number": 5.04, "oxygen_bond_angstrom": 2.267, "share_of_its_oxygens_on_Si": 0.37, "share_of_its_oxygens_on_Hf": 0.59}}, "Si_O_Si_bridges": 42, "oxygens_on_one_Si": 12, "O_O_bonds": 0}, "structure_from_the_learned_potentials": {"cell_angstrom": [10.5, 10.5, 29.0], "elements": "O Si O O O O O O O O O O O Si Si Si O O Si Si O O O O Si Si O Si Si O Si O Si O O O O Si O Si Si O O O Si O O O O O Si O O O O O O O Si O Si O Si O O Si Si Si Si O O O Hf O O Hf Hf O O O O O O O O O O O O Hf O O O Hf O Hf O O O O O O Hf O Hf O O Hf Hf Hf O O Hf O O O Hf Hf O O O O Hf O Hf Hf O Hf O Hf O Hf O O Hf Hf O O O Hf O O O Hf Ca Tb O O Tb O Tb Tb O O O Tb O O Tb O O Ca O", "tags": "0110011100010000110011011111000110010011100000101001011000011110001100111112112222211121222111121121222111221121222211221121212211222112221112121111111111111111111", "positions_angstrom": [[9.02, 7.674, 6.048], [6.968, 9.836, 15.575], [2.776, 7.178, 11.046], [6.569, 7.898, 8.658], [5.704, 0.952, 7.7], [5.793, 8.715, 15.099], [3.769, 10.195, 14.367], [2.612, 1.634, 9.834], [7.184, 9.766, 6.11], [5.627, 4.313, 5.482], [6.888, 3.154, 7.367], [0.647, 0.584, 14.369], [9.786, 10.264, 6.008], [10.114, 6.482, 6.386], [3.222, 9.884, 6.328], [6.782, 3.162, 5.738], [9.737, 7.203, 12.546], [6.494, 0.876, 15.751], [4.653, 4.762, 6.748], [9.652, 3.538, 6.023], [5.765, 6.14, 10.421], [0.392, 7.588, 10.226], [3.261, 10.345, 7.88], [5.813, 2.65, 9.755], [5.832, 5.588, 11.946], [1.922, 7.82, 9.786], [2.035, 9.468, 9.794], [9.798, 8.168, 11.267], [9.175, 4.836, 8.645], [6.327, 1.685, 5.248], [5.993, 0.391, 6.176], [6.894, 10.006, 10.152], [4.727, 9.0, 13.856], [0.166, 2.249, 5.881], [3.303, 5.57, 6.323], [10.381, 2.428, 12.771], [5.41, 5.811, 7.714], [2.508, 6.942, 6.74], [4.406, 0.178, 10.93], [5.835, 2.701, 11.355], [7.691, 8.824, 9.332], [2.224, 7.022, 8.333], [3.272, 8.268, 6.248], [9.987, 6.098, 7.978], [8.67, 9.215, 6.539], [1.891, 0.118, 5.707], [6.638, 6.407, 13.053], [4.352, 3.371, 7.584], [6.604, 1.338, 11.934], [10.084, 5.055, 5.576], [0.534, 0.724, 6.41], [9.756, 4.471, 10.08], [1.067, 7.062, 6.029], [9.874, 9.722, 11.709], [6.452, 4.04, 11.953], [8.748, 9.251, 8.16], [8.274, 3.358, 5.167], [9.363, 3.619, 7.606], [5.638, 2.512, 8.173], [4.282, 2.538, 11.88], [5.93, 10.39, 11.376], [1.895, 5.809, 13.339], [1.222, 1.811, 13.428], [4.597, 10.316, 5.608], [0.81, 0.624, 8.04], [6.348, 6.304, 8.914], [3.325, 1.351, 11.266], [3.093, 6.549, 12.546], [2.168, 0.381, 8.93], [7.698, 5.417, 8.909], [8.387, 7.962, 10.481], [2.186, 1.048, 12.326], [0.505, 7.495, 17.641], [1.626, 1.257, 18.684], [7.265, 8.779, 20.135], [2.018, 0.762, 23.401], [2.152, 10.142, 19.695], [8.92, 3.797, 18.138], [3.767, 7.161, 23.832], [3.767, 9.968, 23.773], [7.266, 9.97, 23.781], [7.269, 1.911, 23.831], [3.767, 4.719, 23.778], [5.422, 3.389, 18.054], [0.199, 6.075, 19.551], [3.8, 6.082, 20.046], [9.007, 4.765, 21.825], [2.34, 8.967, 18.069], [9.016, 7.486, 22.017], [9.016, 0.764, 23.403], [5.516, 10.013, 21.819], [5.779, 9.382, 12.625], [2.281, 6.38, 17.981], [5.588, 10.048, 19.745], [0.309, 9.35, 20.093], [2.018, 6.013, 23.405], [9.18, 8.154, 18.437], [3.761, 3.575, 20.126], [9.006, 10.014, 21.819], [7.219, 3.672, 20.235], [7.265, 4.721, 23.786], [5.516, 4.765, 21.824], [5.518, 0.764, 23.404], [7.336, 3.559, 15.945], [5.55, 4.77, 19.674], [3.747, 8.812, 20.234], [3.767, 1.909, 23.831], [0.268, 3.35, 22.305], [0.185, 2.613, 18.176], [1.988, 5.046, 19.655], [2.015, 4.761, 21.822], [5.342, 6.197, 17.966], [3.769, 8.599, 22.302], [2.018, 2.234, 22.013], [5.517, 7.486, 22.019], [2.015, 10.01, 21.818], [3.822, 7.485, 18.632], [8.988, 4.95, 19.787], [0.265, 9.968, 23.77], [0.268, 7.161, 23.831], [7.078, 0.72, 19.319], [9.418, 1.014, 18.286], [0.268, 8.598, 22.301], [0.073, 3.176, 16.223], [7.267, 3.354, 22.308], [8.919, 9.909, 19.494], [7.269, 7.162, 23.833], [3.768, 3.35, 22.305], [0.265, 3.538, 20.098], [9.095, 4.6, 16.028], [0.269, 1.91, 23.83], [9.016, 6.015, 23.408], [5.52, 2.236, 22.019], [0.074, 5.898, 16.57], [7.19, 7.582, 17.98], [5.518, 6.014, 23.409], [9.017, 2.238, 22.017], [0.266, 4.719, 23.776], [7.386, 6.088, 19.425], [3.543, 2.366, 18.285], [4.013, 0.795, 19.491], [2.017, 7.484, 22.015], [2.028, 3.749, 18.062], [7.267, 8.603, 22.305], [4.343, 2.039, 14.734], [1.87, 4.648, 15.342], [9.217, 5.153, 14.199], [4.278, 5.444, 12.375], [7.343, 2.046, 17.578], [7.663, 6.394, 16.357], [2.066, 10.18, 15.828], [9.218, 0.52, 13.157], [2.179, 2.809, 14.221], [7.571, 9.33, 16.977], [3.781, 7.742, 13.478], [5.763, 4.975, 16.199], [0.659, 8.602, 16.08], [8.119, 9.6, 14.421], [8.29, 7.197, 14.108], [3.389, 1.366, 16.62], [3.948, 4.263, 15.554], [10.267, 4.867, 12.128], [5.409, 8.729, 18.219]]}, "structure_after_r2SCAN": {"cell_angstrom": [10.5, 10.5, 29.0], "elements": "O Si O O O O O O O O O O O Si Si Si O O Si Si O O O O Si Si O Si Si O Si O Si O O O O Si O Si Si O O O Si O O O O O Si O O O O O O O Si O Si O Si O O Si Si Si Si O O O Hf O O Hf Hf O O O O O O O O O O O O Hf O O O Hf O Hf O O O O O O Hf O Hf O O Hf Hf Hf O O Hf O O O Hf Hf O O O O Hf O Hf Hf O Hf O Hf O Hf O O Hf Hf O O O Hf O O O Hf Ca Tb O O Tb O Tb Tb O O O Tb O O Tb O O Ca O", "tags": "0110011100010000110011011111000110010011100000101001011000011110001100111112112222211121222111121121222111221121222211221121212211222112221112121111111111111111111", "positions_angstrom": [[9.02, 7.674, 6.048], [6.947, 9.97, 15.407], [2.829, 7.208, 11.02], [6.569, 7.898, 8.658], [5.704, 0.952, 7.7], [5.87, 8.756, 14.92], [3.804, 10.178, 13.998], [2.656, 1.672, 9.762], [7.184, 9.766, 6.11], [5.627, 4.313, 5.482], [6.888, 3.154, 7.367], [0.45, 0.673, 14.072], [9.786, 10.264, 6.008], [10.114, 6.482, 6.386], [3.222, 9.884, 6.328], [6.782, 3.162, 5.738], [9.928, 7.445, 12.502], [6.277, 0.913, 15.62], [4.653, 4.762, 6.748], [9.652, 3.538, 6.023], [5.759, 6.146, 10.419], [0.416, 7.616, 10.144], [3.261, 10.345, 7.88], [5.81, 2.66, 9.755], [5.839, 5.579, 11.917], [1.955, 7.843, 9.759], [2.071, 9.487, 9.814], [9.848, 8.291, 11.154], [9.175, 4.836, 8.645], [6.327, 1.685, 5.248], [5.993, 0.391, 6.176], [6.936, 10.05, 10.074], [4.795, 8.968, 13.68], [0.166, 2.249, 5.881], [3.303, 5.57, 6.323], [10.336, 2.538, 12.448], [5.41, 5.811, 7.714], [2.508, 6.942, 6.74], [4.411, 0.192, 10.871], [5.822, 2.683, 11.349], [7.704, 8.816, 9.316], [2.224, 7.022, 8.333], [3.272, 8.268, 6.248], [9.987, 6.098, 7.978], [8.67, 9.215, 6.539], [1.891, 0.118, 5.707], [6.55, 6.387, 13.108], [4.352, 3.371, 7.584], [6.588, 1.305, 11.905], [10.084, 5.055, 5.576], [0.534, 0.724, 6.41], [9.774, 4.459, 10.051], [1.067, 7.062, 6.029], [9.835, 9.878, 11.411], [6.431, 4.024, 11.959], [8.748, 9.251, 8.16], [8.274, 3.358, 5.167], [9.363, 3.619, 7.606], [5.638, 2.512, 8.173], [4.273, 2.515, 11.872], [5.932, 10.362, 11.272], [1.876, 5.868, 13.254], [1.111, 1.892, 13.184], [4.597, 10.316, 5.608], [0.81, 0.624, 8.04], [6.348, 6.304, 8.914], [3.318, 1.349, 11.205], [3.107, 6.542, 12.496], [2.168, 0.381, 8.93], [7.698, 5.417, 8.909], [8.395, 7.946, 10.473], [2.124, 1.032, 12.19], [0.263, 7.469, 17.173], [1.334, 1.255, 18.308], [6.972, 8.664, 19.514], [1.756, 0.67, 22.768], [1.889, 10.04, 19.078], [8.736, 3.887, 17.609], [3.505, 7.069, 23.199], [3.504, 9.876, 23.14], [7.003, 9.878, 23.148], [7.006, 1.82, 23.198], [3.505, 4.627, 23.145], [5.089, 3.177, 17.673], [0.088, 6.073, 19.088], [3.597, 6.003, 19.392], [8.745, 4.674, 21.192], [2.102, 8.873, 17.413], [8.754, 7.395, 21.384], [8.754, 0.673, 22.77], [5.254, 9.922, 21.186], [5.819, 9.226, 12.405], [2.075, 6.277, 17.299], [5.33, 9.978, 19.133], [0.037, 9.248, 19.347], [1.755, 5.921, 22.772], [8.906, 7.775, 18.011], [3.406, 3.505, 19.561], [8.744, 9.922, 21.186], [6.989, 3.552, 19.568], [7.003, 4.629, 23.153], [5.254, 4.673, 21.191], [5.256, 0.672, 22.772], [6.991, 3.716, 15.462], [5.312, 4.676, 19.034], [3.485, 8.687, 19.594], [3.505, 1.817, 23.198], [0.006, 3.258, 21.672], [-0.081, 2.565, 17.636], [1.8, 4.963, 19.071], [1.753, 4.669, 21.19], [5.141, 6.121, 17.266], [3.507, 8.507, 21.669], [1.756, 2.143, 21.38], [5.255, 7.394, 21.386], [1.752, 9.918, 21.185], [3.609, 7.392, 17.967], [8.819, 5.065, 19.213], [0.003, 9.877, 23.138], [0.006, 7.069, 23.198], [6.852, 0.63, 18.841], [9.148, 1.03, 17.761], [0.006, 8.506, 21.668], [-0.213, 3.133, 15.69], [7.005, 3.263, 21.675], [8.597, 9.795, 18.732], [7.006, 7.071, 23.2], [3.506, 3.258, 21.672], [-0.007, 3.533, 19.512], [8.844, 4.573, 15.504], [0.007, 1.818, 23.197], [8.754, 5.923, 22.775], [5.257, 2.145, 21.386], [-0.202, 5.859, 16.15], [6.905, 7.458, 17.513], [5.256, 5.922, 22.776], [8.755, 2.146, 21.384], [0.004, 4.627, 23.143], [7.037, 5.994, 18.952], [3.252, 2.263, 17.768], [3.738, 0.685, 18.941], [1.755, 7.392, 21.382], [1.762, 3.688, 17.461], [7.005, 8.512, 21.672], [4.219, 2.049, 14.516], [1.735, 4.624, 15.237], [9.045, 5.258, 13.734], [4.282, 5.398, 12.373], [7.086, 2.26, 17.33], [7.551, 6.42, 15.894], [1.863, 9.957, 15.238], [9.046, 0.739, 12.77], [2.081, 2.892, 13.933], [7.568, 9.404, 16.808], [3.861, 7.637, 13.515], [5.594, 5.317, 15.134], [0.168, 8.56, 15.587], [8.071, 9.864, 14.232], [8.391, 7.422, 13.966], [2.954, 1.21, 16.148], [3.857, 4.202, 15.346], [10.432, 4.998, 11.984], [5.16, 8.681, 17.586]]}, "notes_on_the_results": {"known_limit": "Where our DFT code holds a lanthanide's 4f shell in the core, it uses pslibrary's PAW files with an added f projector. That projector was set by agreement with VASP, so a repeat in VASP isn't wholly independent. "}, "run_times": ["melt and quench of 2 cells with the learned potential PET-MAD, 64 runs (163 atoms): 2,043 to 5,479 s each on 4 vCPUs (AMD EPYC, Intel Xeon).", "r²SCAN relaxation in our DFT code, 127 runs (163 atoms): 131 to 1,026 s each on 16 vCPUs (AMD EPYC, Intel Xeon).", "HSE06 single point in our DFT code, 4 runs (163 atoms): 568 to 912 s each on 16 vCPUs (AMD EPYC, Intel Xeon)."]}